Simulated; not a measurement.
{"formula": "Zr2AgIn5", "space_group": "Pbam", "property": "relaxed structure and formation energy", "method": {"name": "r²SCAN", "program": "dft", "known_error": "On alloys and other crystals with few anions or none in our tests, it missed measured formation enthalpies by 0.05 eV per atom and volumes by 1.5% on average. Its competing phases and elements may have used any of our builds. Put on one zero, their energies agreed within 0.13 meV per atom in nine of ten, but about one magnetic run in fifty ended in another state."}, "notes": ["A learned potential took the relaxation's first steps, and DFT finished it. No distortion of lower symmetry was looked for, except any that an order of spins or orbitals brings, so the crystal may be unstable against one.", "The hull is built from a list of measured and predicted phases of these elements, in the same method. Most of those were relaxed by a learned potential and then loosely by DFT, which in a few left the potential's cell as it was.", "In our tests the cohesive energies of 22 transition metals missed by 0.4 eV per atom on average, and a compound carries its elements' errors in proportion.", "The states at the Fermi level are averaged over about 0.1 eV.", "A label such as In1 counts that element's sites, in the structure's order.", "The formation energy is relative to ω-Zr (lower in r²SCAN than its usual form), fcc Ag and tetragonal In.", "Our list of phases has no other structure of this formula, so none was compared."], "structure": {"cell": {"a": 6.22, "b": 12.382, "c": 4.435}, "sites": [["Zr", "4g", 0.2259, 0.3677, 0], ["Ag", "2b", 0, 0, 0.5], ["In", "2d", 0, 0.5, 0.5], ["In", "4g", 0.2241, 0.1148, 0], ["In", "4h", 0.0168, 0.7576, 0.5]], "relaxed_in": "r²SCAN", "before_relaxation": {"source": "a guess, made by putting other elements into another crystal's structure, and relaxing or resizing it with learned potentials", "space_group": "Pbam", "cell": {"a": 6.241, "b": 12.397, "c": 4.444}, "sites": [["Zr", "4g", 0.2086, 0.3646, 0], ["Ag", "2b", 0, 0, 0.5], ["In", "2d", 0, 0.5, 0.5], ["In", "4g", 0.2106, 0.1118, 0], ["In", "4h", 0.0347, 0.7591, 0.5]]}}, "values": {"formation_energy_eV_per_atom": -0.346, "energy_above_hull_meV_per_atom": 0, "cohesive_energy_eV_per_atom": 3.63, "band_gap_eV": 0.0, "states_at_fermi_level_per_eV_per_atom": 0.29, "unenhanced_sommerfeld_coefficient_mJ_per_K2_per_mol_of_atoms": 0.69, "density_g_per_cm3": 8.4, "volume_Å3_per_atom": 21.35, "magnetic_order": "none", "dimensions_of_bonding": 3, "is_polar": false, "nearest_neighbours_Å": {"Ag–In": 2.98, "Zr–In": 3.06}, "neighbours": {"Zr": "10 In at 3.06 to 3.13 Å and 2 Ag at 3.24 Å [cuboctahedron]", "Ag": "8 In (4 at 2.98, 2 at 3.00 and 2 at 3.11 Å) and 4 Zr at 3.24 Å [cuboctahedron]", "In1": "4 Zr at 3.09 Å, 2 Ag at 3.11 Å and 6 In (4 at 3.14 and 2 at 3.19 Å) [cuboctahedron]", "In2": "2 Ag at 2.98 Å, 4 Zr (1 at 3.07, 1 at 3.11 and 2 at 3.13 Å) and 6 In (2 at 3.11, 2 at 3.14 and 2 at 3.26 Å) [cuboctahedron]", "In3": "1 Ag at 3.00 Å, 4 Zr (2 at 3.06 and 2 at 3.10 Å) and 7 In at 3.11 to 3.26 Å [cuboctahedron]"}, "lowest_mixture_of_other_formulas": [{"formula": "ZrIn3", "space_group": "I4/mmm", "share_of_atoms": 0.5, "formation_energy_eV_per_atom": -0.335, "structure_is_from": "the Materials Project"}, {"formula": "ZrAgIn2", "space_group": "P4/mmm", "share_of_atoms": 0.5, "formation_energy_eV_per_atom": -0.317, "structure_is_from": "Alexandria"}], "energy_above_that_mixture_meV_per_atom": -20}, "notes_on_the_results": {"notes": ["No lower state came from starting with parallel spins.", "Its electrons could fill whole bands, but these overlap the next by at least 1.25 eV."]}, "run_times": {"relaxation_and_ground_state": ["The learned potential PET-MAD, first guess at the structure, which DFT may not use (16 atoms): 10 s on 4 vCPUs (Intel Xeon).", "r²SCAN single point, 2 runs (16 atoms): 18 s (96 k-points, light settings) and 23 s (30 k-points, spin-polarised) on 4 vCPUs (AMD EPYC).", "r²SCAN single point, 3 runs (16 atoms): from 13 s to 15 s (both of those: 96 k-points, spin-polarised, light settings) on 16 vCPUs (AMD EPYC), summing to 43 s.", "r²SCAN relaxation, 2 runs (16 atoms): 16 s (126 k-points, 5 steps) and 20 s (252 k-points, 3 steps) on 16 vCPUs (AMD EPYC).", "r²SCAN single point with band energies (16 atoms, 140 k-points, bands at 147 k-points): 30 s on 16 vCPUs (AMD EPYC).", "Together these used 32 vCPU-minutes."]}}